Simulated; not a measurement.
{"material": "amorphous SiO₂/largely crystalline HfO₂ with an oxide layer of 50% Ge and 50% Rb, at 3.6×10¹⁴ cations/cm²", "family": "thinner and thicker dipole layers between amorphous silica and largely crystalline hafnia", "design": {"dopant": "Rb", "codopant": "Ge", "share": 50, "cations": 4}, "added_cations_1e14_per_cm2": {"Ge": 1.81, "Rb": 1.81}, "method": "Learned potentials made this structure. NEP89 quenched the two films, and PET-MAD relaxed them, and then, with every mass set to 25 u, melted the middle of the stack at 5000 K, held it at 3200 K for 4.5 ps, cooled it to 1400 K in 9 ps and then to 100 K, and relaxed it. r²SCAN at 500 eV (PAW, Γ point, dipole correction) then relaxed it for up to 12 steps, towards 0.12 eV/Å. Atoms tagged 0 stayed where the potentials put them, and those tagged 2 moved as one body. The undoped stacks' and crystalline oxides' values were calculated beforehand in the DFT code, with the same PAW files. A threshold shift is the vacuum step of a blank, which is the same stack with a layer of HfO₂, less this stack's. The blank's layer has as many cations as this one. What HSE06 adds to the blank is taken from a blank with eight. No cell was tested for whether bonds still join the silica to the hafnia.", "check_against_measurements": "At this dose the method failed its check. With La, Al and Y, mean shifts from the blank were 0.165 V off, where predicting no shift gives 0.166, though the three came out in the measured order. From the stack with no layer, which wasn't the check's zero, they were 0.05 V off. The measured values were interpolated or scaled from other doses, and the other elements and quantities are unchecked at this one. No measured shift was compared for Ge. No measured shift was compared for Rb.", "limits": "There is no silicon channel, gate metal or fixed charge, and the layer was put at the interface by hand. The potentials have no explicit long-range electrostatics. PET-MAD's energies favour large dipoles more than r²SCAN's do, so it probably exaggerates differences between layers. The slab's free faces can set its gap. The melt's height is fixed by an assumed volume for each oxide, which the added thickness mostly repeats.", "note": "This is one small glass. Its step scatters from glass to glass by 0.6 to 1.2 V, depending on the layer, so only the mean of many is a prediction. A state's shares are as the DFT code divides it among the atoms, and another division would give other shares.", "zero_of_the_shifts": "The blank only adds HfO₂ to HfO₂, which should shift nothing, yet its vacuum step lies 0.21 ± 0.05 V from that of the stack with no layer, for an unknown cause. So the zero of these shifts is unsure by about that much, and those from the blank were mostly more negative than the measured ones.", "threshold_shift_of_all_cells_V": {"mean": -0.811, "standard_error": 0.086, "cells": 125, "mean_from_the_stack_with_no_layer": -0.596}, "r2SCAN": {"vacuum_step_hafnia_less_silica_eV": -1.103, "slab_gap_eV": 3.191, "highest_filled_state_shares": {"Si": 0.05, "O": 0.94, "Hf": 0.0, "Rb": 0.01, "Ge": 0.0}, "lowest_empty_state_shares": {"Si": 0.0, "O": 0.4, "Hf": 0.6, "Rb": 0.0, "Ge": 0.0}, "threshold_shift_V": -0.855, "largest_force_left_eV_per_angstrom": 0.081, "dopants": {"Ge": {"effective_coordination_number": 3.9, "oxygen_bond_angstrom": 1.744, "share_of_its_oxygens_on_Si": 0.25, "share_of_its_oxygens_on_Hf": 0.75}, "Rb": {"effective_coordination_number": 6.41, "oxygen_bond_angstrom": 2.963, "share_of_its_oxygens_on_Si": 0.56, "share_of_its_oxygens_on_Hf": 0.44}}, "Si_O_Si_bridges": 46, "oxygens_on_one_Si": 4, "O_O_bonds": 0}, "structure_from_the_learned_potentials": {"cell_angstrom": [10.5, 10.5, 28.0], "elements": "Si Si Si O Si O Si O O O O Si Si Si Si O O Si O Si Si O O Si O Si O O Si O O Si O Si O Si Si O Si Si Si O O O O O O O O Si O O O O Si O O O O O O O O O O O O O O O O O O Hf Hf O O O O O O O O O Hf O O O O O O O O Hf O O O Hf O Hf O O Hf O Hf Hf Hf O O O Hf O O Hf Hf O O Hf O O Hf Hf O O O Hf Hf O O Hf Hf O Hf O O O O Hf Hf O O Hf O O O Rb Ge O Rb O Ge O O", "tags": "101111000111011101011101101001101000010001110000010101001001000001010111211112112111222122212111221211221122222222112222112121111211212112121221111111111", "positions_angstrom": [[2.685, 6.69, 11.582], [4.583, 10.281, 6.259], [5.392, 5.906, 11.157], [8.585, 9.678, 14.592], [8.792, 9.311, 13.047], [8.61, 3.94, 10.217], [7.96, 3.932, 8.645], [3.571, 0.845, 5.501], [2.392, 4.998, 7.763], [1.682, 0.27, 11.826], [5.709, 6.741, 9.81], [8.234, 6.534, 11.966], [2.43, 1.911, 6.018], [3.298, 0.622, 11.516], [5.067, 2.719, 10.639], [3.104, 0.512, 9.891], [4.439, 0.126, 7.862], [1.232, 4.547, 13.465], [9.932, 1.533, 7.517], [9.328, 3.79, 11.737], [7.898, 1.25, 11.316], [4.213, 6.49, 12.102], [4.771, 2.489, 9.04], [0.988, 9.335, 11.565], [5.278, 4.302, 10.911], [3.667, 1.329, 8.664], [2.951, 6.344, 9.997], [2.744, 3.464, 5.59], [8.448, 7.494, 6.816], [8.315, 7.782, 12.954], [4.247, 10.23, 12.349], [3.612, 7.319, 6.546], [1.738, 5.769, 12.501], [7.721, 10.218, 6.078], [0.664, 5.128, 5.897], [2.115, 6.365, 8.595], [6.062, 6.389, 8.285], [8.627, 2.395, 12.239], [2.249, 4.91, 6.138], [8.604, 1.15, 8.371], [9.87, 1.815, 5.914], [3.833, 2.228, 11.566], [0.215, 8.893, 10.176], [8.87, 6.963, 10.536], [9.361, 3.34, 5.576], [0.924, 1.578, 5.449], [7.606, 2.42, 8.186], [9.434, 7.773, 8.094], [8.337, 8.736, 5.775], [10.035, 7.543, 9.549], [4.711, 6.505, 7.424], [6.424, 1.872, 11.025], [7.852, 10.403, 7.69], [7.936, 10.352, 12.129], [9.651, 4.77, 6.32], [9.295, 4.494, 7.892], [0.632, 6.4, 9.262], [6.132, 10.405, 5.732], [3.072, 6.178, 5.49], [0.583, 5.036, 14.88], [4.128, 8.732, 5.96], [7.008, 7.414, 7.51], [8.808, 6.131, 5.986], [6.715, 4.896, 8.274], [2.352, 7.602, 7.556], [10.366, 9.304, 12.723], [8.712, 0.802, 5.334], [2.116, 8.182, 11.796], [2.51, 1.845, 7.645], [8.77, 0.955, 9.965], [6.694, 6.099, 12.057], [0.348, 3.663, 12.353], [8.567, 1.733, 22.592], [2.933, 6.937, 18.475], [8.188, 10.439, 18.605], [3.996, 4.297, 16.635], [1.548, 10.418, 16.991], [8.536, 3.484, 20.638], [9.756, 3.547, 17.122], [6.608, 3.599, 17.014], [0.882, 8.719, 22.666], [4.403, 10.28, 17.013], [7.131, 5.232, 18.873], [1.602, 7.142, 16.857], [4.691, 5.222, 21.122], [8.57, 8.726, 22.602], [8.534, 10.473, 20.646], [6.847, 6.962, 17.015], [5.811, 3.475, 20.826], [3.321, 1.726, 22.604], [8.539, 6.984, 20.637], [1.875, 1.76, 18.786], [0.566, 6.978, 20.837], [3.025, 3.444, 18.488], [2.61, 3.715, 13.901], [9.657, 5.314, 18.93], [3.322, 8.717, 22.592], [7.28, 6.975, 22.219], [9.473, 10.423, 16.999], [9.947, 5.23, 21.124], [7.368, 1.629, 15.431], [4.381, 8.73, 19.062], [7.275, 3.479, 22.218], [3.287, 6.955, 20.644], [8.307, 6.927, 18.54], [3.03, 0.013, 18.487], [9.947, 8.725, 21.135], [3.281, 10.478, 20.648], [3.282, 3.466, 20.639], [3.32, 5.213, 22.598], [9.947, 1.727, 21.131], [0.88, 1.728, 22.661], [0.877, 5.227, 22.656], [7.278, 10.477, 22.226], [5.674, 8.648, 17.528], [7.13, 8.662, 18.955], [0.559, 3.477, 20.84], [2.031, 10.473, 22.236], [6.131, 8.723, 22.65], [0.56, 10.474, 20.852], [8.242, 3.494, 18.492], [5.665, 5.335, 17.444], [6.126, 5.226, 22.648], [4.478, 2.014, 15.366], [8.567, 5.234, 22.589], [0.321, 5.375, 16.909], [5.853, 1.51, 16.89], [4.431, 1.858, 18.651], [1.927, 2.958, 16.607], [2.03, 6.969, 22.229], [0.444, 8.715, 17.412], [1.892, 8.714, 18.822], [4.69, 1.727, 21.128], [10.293, 1.55, 15.259], [6.128, 1.732, 22.651], [9.656, 1.666, 18.956], [9.678, 8.731, 18.987], [4.698, 8.721, 21.126], [0.381, 1.7, 17.246], [5.806, 10.476, 20.842], [7.164, 1.696, 18.567], [2.031, 3.473, 22.227], [5.812, 6.971, 20.828], [4.36, 5.185, 19.008], [8.917, 5.168, 12.511], [3.123, 9.419, 14.553], [3.236, 3.204, 15.439], [4.356, 7.057, 17.076], [6.38, 3.56, 13.786], [6.871, 10.207, 17.0], [8.807, 0.689, 15.408], [1.818, 5.126, 18.359], [9.618, 7.033, 16.951]]}, "structure_after_r2SCAN": {"cell_angstrom": [10.5, 10.5, 28.0], "elements": "Si Si Si O Si O Si O O O O Si Si Si Si O O Si O Si Si O O Si O Si O O Si O O Si O Si O Si Si O Si Si Si O O O O O O O O Si O O O O Si O O O O O O O O O O O O O O O O O O Hf Hf O O O O O O O O O Hf O O O O O O O O Hf O O O Hf O Hf O O Hf O Hf Hf Hf O O O Hf O O Hf Hf O O Hf O O Hf Hf O O O Hf Hf O O Hf Hf O Hf O O O O Hf Hf O O Hf O O O Rb Ge O Rb O Ge O O", "tags": "101111000111011101011101101001101000010001110000010101001001000001010111211112112111222122212111221211221122222222112222112121111211212112121221111111111", "positions_angstrom": [[2.655, 6.722, 11.535], [4.583, 10.281, 6.259], [5.352, 5.915, 11.144], [8.511, 9.703, 14.519], [8.761, 9.297, 12.996], [8.557, 3.945, 10.208], [7.96, 3.932, 8.645], [3.571, 0.845, 5.501], [2.392, 4.998, 7.763], [1.648, 0.3, 11.804], [5.686, 6.747, 9.801], [8.206, 6.52, 11.959], [2.43, 1.911, 6.018], [3.276, 0.635, 11.511], [5.05, 2.719, 10.64], [3.095, 0.513, 9.886], [4.439, 0.126, 7.862], [1.118, 4.61, 13.324], [9.932, 1.533, 7.517], [9.252, 3.775, 11.708], [7.866, 1.235, 11.294], [4.16, 6.47, 12.098], [4.771, 2.489, 9.04], [0.96, 9.366, 11.526], [5.269, 4.305, 10.914], [3.667, 1.329, 8.664], [2.974, 6.351, 9.971], [2.744, 3.464, 5.59], [8.448, 7.494, 6.816], [8.322, 7.756, 12.954], [4.21, 10.228, 12.339], [3.612, 7.319, 6.546], [1.61, 5.854, 12.388], [7.721, 10.218, 6.078], [0.664, 5.128, 5.897], [2.115, 6.365, 8.595], [6.062, 6.389, 8.285], [8.579, 2.378, 12.229], [2.249, 4.91, 6.138], [8.604, 1.15, 8.371], [9.87, 1.815, 5.914], [3.81, 2.236, 11.555], [0.17, 8.918, 10.152], [8.87, 6.94, 10.538], [9.361, 3.34, 5.576], [0.924, 1.578, 5.449], [7.606, 2.42, 8.186], [9.434, 7.773, 8.094], [8.337, 8.736, 5.775], [10.023, 7.542, 9.55], [4.711, 6.505, 7.424], [6.397, 1.854, 11.002], [7.852, 10.403, 7.69], [7.902, 10.312, 12.058], [9.651, 4.77, 6.32], [9.295, 4.494, 7.892], [0.641, 6.415, 9.278], [6.132, 10.405, 5.732], [3.072, 6.178, 5.49], [0.429, 5.09, 14.714], [4.128, 8.732, 5.96], [7.008, 7.414, 7.51], [8.808, 6.131, 5.986], [6.715, 4.896, 8.274], [2.352, 7.602, 7.556], [10.346, 9.3, 12.697], [8.712, 0.802, 5.334], [2.114, 8.23, 11.714], [2.51, 1.845, 7.645], [8.776, 0.971, 9.962], [6.65, 6.15, 12.042], [0.299, 3.695, 12.202], [8.24, 1.838, 22.39], [2.646, 7.035, 18.265], [7.893, 10.535, 18.412], [3.75, 4.38, 16.46], [1.275, 10.514, 16.801], [8.209, 3.589, 20.435], [9.497, 3.653, 16.915], [6.372, 3.7, 16.807], [0.555, 8.824, 22.463], [4.132, 10.38, 16.835], [6.839, 5.33, 18.689], [1.325, 7.253, 16.656], [4.364, 5.327, 20.92], [8.243, 8.831, 22.399], [8.207, 10.578, 20.443], [6.571, 7.052, 16.814], [5.484, 3.58, 20.623], [2.994, 1.831, 22.402], [8.212, 7.089, 20.434], [1.57, 1.863, 18.614], [0.239, 7.083, 20.634], [2.752, 3.53, 18.293], [2.493, 3.796, 13.724], [9.36, 5.413, 18.722], [2.995, 8.822, 22.39], [6.953, 7.08, 22.016], [9.214, 10.58, 16.839], [9.62, 5.335, 20.921], [7.149, 1.682, 15.26], [4.065, 8.818, 18.852], [6.948, 3.584, 22.016], [2.96, 7.06, 20.442], [8.016, 7.029, 18.334], [2.734, 0.114, 18.287], [9.62, 8.83, 20.933], [2.954, 10.584, 20.445], [2.955, 3.571, 20.436], [2.993, 5.318, 22.396], [9.62, 1.832, 20.928], [0.553, 1.833, 22.458], [0.55, 5.333, 22.454], [6.951, 10.582, 22.024], [5.392, 8.735, 17.342], [6.82, 8.753, 18.77], [0.232, 3.582, 20.637], [1.704, 10.578, 22.033], [5.804, 8.828, 22.447], [0.233, 10.58, 20.65], [7.966, 3.593, 18.286], [5.397, 5.425, 17.261], [5.799, 5.331, 22.445], [4.302, 2.097, 15.166], [8.24, 5.339, 22.386], [0.049, 5.486, 16.717], [5.6, 1.573, 16.698], [4.137, 1.954, 18.455], [1.733, 2.969, 16.406], [1.703, 7.074, 22.026], [0.161, 8.823, 17.219], [1.582, 8.809, 18.63], [4.363, 1.832, 20.926], [10.076, 1.668, 15.055], [5.801, 1.837, 22.449], [9.351, 1.795, 18.763], [9.368, 8.834, 18.775], [4.371, 8.826, 20.923], [0.117, 1.816, 17.063], [5.479, 10.581, 20.639], [6.87, 1.788, 18.37], [1.704, 3.578, 22.024], [5.485, 7.077, 20.625], [4.06, 5.291, 18.808], [8.826, 5.129, 12.516], [2.924, 9.381, 14.434], [3.049, 3.264, 15.269], [4.072, 7.146, 16.876], [6.362, 3.744, 13.786], [6.606, 10.274, 16.803], [8.607, 0.787, 15.216], [1.534, 5.209, 18.128], [9.339, 7.13, 16.751]]}, "run_times": ["melt and quench of 2 cells with the learned potential PET-MAD, 64 runs (153 atoms): 1,929 to 5,661 s each on 4 vCPUs (AMD EPYC, Intel Xeon).", "r²SCAN relaxation, 128 runs (153 atoms): 96 to 841 s each on 16 vCPUs (AMD EPYC, Intel Xeon).", "HSE06 single point, 4 runs (153 atoms): 446 to 728 s each on 16 vCPUs (AMD EPYC, Intel Xeon)."]}